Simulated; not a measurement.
{"formula": "La8Sb4Te3", "space_group": "C2/m", "property": "orbital make-up of the electronic states", "method": {"name": "r²SCAN+rVV10, with Löwdin's projections of the states", "program": "our DFT code", "known_error": "In our tests on 61 crystals, our DFT code and VASP agreed within 0.05 eV on a centre and 1 point on a share nine times in ten, but another choice of orbitals often changes a share by 10 to 60% of itself, and typically moves a centre by 0.1 eV, or by 0.3 for an early metal's d and 0.7 for a metal's p."}, "notes": ["Our DFT code projects the states on free atoms' orbitals, made orthogonal by Löwdin's method, and our own script averages over energy, so counts and shares are approximate.", "A shell's centre is the mean energy of the middle 80% of its filled states, over all its element's atoms, and its marks are the means around their 10% and 90% points. Its count includes its share of the bonds, so a formally empty shell has one too.", "Energies are from the Fermi level, and states are counted down to −12 eV, or −17 for La 5d, Sb 5s, Sb 5p, Te 5s and Te 5p. A shell may have gaps between its marks, so its centre is a mean and needn't be a level. Weight in a distant band can pull a mark far out, and the centre too.", "Densities of states are of both spins, and are converged to about 5%, except beside narrow peaks and in dips. Those at the Fermi level are averaged over about 0.1 eV, so beside a steep edge they take in its tail.", "The rest of the states lies in shells that aren't named, such as most elements' outer s, or in no orbital, as between the atoms. Most metals' empty p shells aren't projected on, so their neighbours' counts and shares take in part of that weight.", "The d shell of La is wide enough to take in part of the neighbours' states, so its weight in the filled states and at the Fermi level can be too high.", "The f shell of La is empty in the free atom, so its count is mixed in from other states, and its weight in the filled states and at the Fermi level depends much on the projection.", "These states are calculated without spin–orbit coupling, which would split Sb 5p and Te 5p."], "structure": {"cell": {"a": 12.899, "b": 12.918, "c": 9.121, "beta": 134.84}, "sites": [["La", "4g", 0, 0.2487, 0], ["La", "4h", 0, 0.2527, 0.5], ["La", "4i", 0.2492, 0, 0.4936], ["La", "4i", 0.2528, 0, 0.0041], ["Sb", "2a", 0, 0, 0], ["Sb", "2d", 0, 0.5, 0.5], ["Sb", "4e", 0.25, 0.25, 0], ["Te", "2c", 0, 0, 0.5], ["Te", "4f", 0.25, 0.25, 0.5]], "relaxed_in": "r²SCAN+rVV10", "starting_structure": "a calculated one from the Alexandria database"}, "values": {"filled_shells": {"La 5d": {"electrons_per_atom": 2.1, "centre_eV": -2.41, "lower_mark_eV": null, "upper_mark_eV": -0.3}, "La 4f": {"electrons_per_atom": 0.1, "centre_eV": -1.99, "lower_mark_eV": -4.5, "upper_mark_eV": -0.2}, "Sb 5s": {"electrons_per_atom": 1.5, "centre_eV": -9.18, "lower_mark_eV": -9.4, "upper_mark_eV": -8.8}, "Sb 5p": {"electrons_per_atom": 3.7, "centre_eV": -2.38, "lower_mark_eV": -3.3, "upper_mark_eV": -1.7}, "Te 5s": {"electrons_per_atom": 1.6, "centre_eV": -12.04, "lower_mark_eV": -12.3, "upper_mark_eV": -11.8}, "Te 5p": {"electrons_per_atom": 4.4, "centre_eV": -3.83, "lower_mark_eV": -4.5, "upper_mark_eV": -2.9}}, "states_at_the_fermi_level_per_eV_per_atom": 0.54, "mean_states_per_eV_per_atom_in_ranges_from_the_fermi_level": {"−1.5 to 0 eV": 0.29, "−0.3 to 0 eV": 0.53, "0 to 0.3 eV": 0.51, "0 to 1.5 eV": 1.54}, "shares_at_the_fermi_level_percent": {"La 5d": 78, "La 4f": 10, "Sb 5p": 4, "Te 5p": 2, "the rest": 6}, "states_at_the_fermi_level_per_eV_per_atom_of_its_element": {"La 5d": 0.79, "La 4f": 0.1, "Sb 5s": 0.003, "Sb 5p": 0.079, "Te 5s": 0.002, "Te 5p": 0.062}}, "ground_state": {"method": "r²SCAN+rVV10", "program": "our DFT code", "energy_above_hull_meV_per_atom": 75, "magnetic_order": "none"}, "notes_on_the_results": {"notes": ["Part of La 5d lies far down, among the s bands, which pull its lower mark down to −7.1 eV, so that isn't given as a value.", "Within 1.5 eV of the Fermi level the density of states, per eV and atom and averaged over about 0.1 eV, is highest (9.09) at the upper end of that range. Within 1.5 eV of the Fermi level it is lowest (0.008) at −1.10 eV."]}, "run_times": {"this_property": ["Our DFT code, r²SCAN+rVV10 single point with density of states (15 atoms, 150 k-points, 810-point k-mesh for the density of states): 2.3 min on 16 vCPUs (AMD EPYC)."]}}